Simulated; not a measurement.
{"what": "The least recoil energy that knocks SiCl₂ off a surface, as in sputtering and in the ion step of plasma atomic layer etching", "surface": "a rearranged form of amorphous Si₃N₄ with NH₂ and NH, then modified (added HCl: 8 in the cell, or 6.9 per nm²)", "kick": "It's given to the group SiCl₂, led by its Si, along the outward normal. All its atoms get the same velocity, whereas a real collision usually hits one. Of a recoil of the Si alone, only 28% would be the motion of the group as a whole, so its threshold could be quite different.", "series": "Other records change the material, its ending, the modifier, its coverage, the kicked atoms or the angle.", "method": "Born–Oppenheimer molecular dynamics in plane-wave PAW DFT, with r²SCAN in VASP, a cutoff of 400 eV and no dipole correction. It has Γ alone, Gaussian smearing of 0.08 eV, whose free energy it follows, and the PAW files Cl, H, N and Si.", "search": "The kicked atoms are given one common velocity, and the rest start still, at 0 K. Velocity Verlet moves them on VASP's forces, with no thermostat and a time step that keeps each move under about 0.1 Å. As bonds stretch, the electrons are solved again from spin-polarised starts, and a lower state is taken. A trial near the threshold then goes back to about where that state became the lower. The energy that it still gains is added to the outward motion of the kicked atoms and their ligands. A trial ends once the leading atom has turned back, or has come clear, with whatever it carries, by 2.5 Å more than the covalent radii's sum and at least 4 Å, or by 0.8 Å less once it's over the whole slab and pulled by under 0.2 eV/Å. One that does neither in 1.6 ps or 700 steps, or that nears the slab's next image, counts as not leaving. One that is clear counts as leaving if it has energy to spare. That is its kinetic energy along the normal, less the binding that remains and the numerical drift of the total energy, of which a hot molecule, or one with atoms that weren't kicked, is charged only its rise's share. The binding comes from the slab and the fragment calculated apart, each neutral and as it stands. Kicks are tried until one that takes it off and one that doesn't lie within 6%. That assumes that a stronger kick never does less, which can fail where the atom runs into others or can take them with it. Where that seemed likely, a weaker kick was tried too.", "limits": "This is one site and one direction, and counts only the first flight. What leaves is taken to be neutral, and the electrons stay in their lowest state that was found. Their total spin is free to change, which a real flight may be too quick for, and would then cost more. There are no vibrations, which would spread the threshold, and no spin–orbit coupling, which would lower it for a heavy open-shell atom. It isn't the ion energy at which sputtering begins, since an ion passes on only part of its energy, and that has to be turned outwards.", "check_against_measurements": "Three thresholds in r²SCAN were checked against electron-beam damage. A threshold's largest part is the energy to free an atom, which was checked by 24 elements' cohesive energies, without zero-point or spin–orbit terms. In r²SCAN those are a mean of 0.36 eV (6%) off, and the differences between elements 0.51 eV (25%), of which 94% have the right sign. The three thresholds meet the marks that were set beforehand, and those differences miss theirs, of 20%. Neither check has a surface of this sort, so it's unchecked.", "slab": "Cl₈H₃₆N₄₆Si₃₁, over 116 Å². The slab was cut from a glass that learned NEP potentials quenched from the melt, and that r²SCAN+rVV10 relaxed to zero stress. Its lower part is held, and the cut bonds there are capped with H. The learned PET-MAD-S 1.6 annealed both the glass and the slab's top, and r²SCAN+rVV10 then chose among several forms. This is one patch of 1.2 nm² of one glass, whose sites differ from each other and from other patches'. Its top has tetrahedra that share an edge, which may be unusually reactive. All that, and any count in its name, describes the surface as it was first made. A further search with nothing added, on learned potentials and then in DFT, found a rearranged form, which is the start here. Its energy against the first, in eV a cell, is -0.89 in r²SCAN+rVV10, -1.07 in RPBE and -0.80 in rev-vdW-DF2. Back bonds broken: 3 Si–N. New ones: 2 Si–N. It has 2 more NH and 1 fewer NH₂. Pairs of tetrahedra that share an edge, which may be unusually reactive: 6, against 5 at first. A real surface needn't have this form. The modified layer is the lowest, in r²SCAN+rVV10 in our DFT code, of those that learned potentials proposed after 14,460 trial structures. A plasma leaves a layer that is less ordered, and often thicker. Its lattice is r²SCAN+rVV10's, from our DFT code. Its free atoms were relaxed in r²SCAN in VASP, to a largest force of 0.03 eV/Å.", "threshold_in_r²SCAN": {"eV": 27.6, "between_eV": [27.12, 28.07], "found": "as the middle of those two kicks, to within 1.7%", "the_Si_leaves_just_above_it_as": "SiCl"}, "doubts": ["Some of these results are doubtful; see the notes after them."], "the_kicked_atoms": {"about": "In r²SCAN, before the kick. Bonds are judged by distance, up to 1.25 times the covalent radii's sum, but none is counted between a compound's cations, and only one for an H on a non-metal. Bader's charges scatter by about 0.1 e between like atoms.", "kicked_mass_Da": 99.0, "depth_of_the_Si_under_the_highest_atom_Å": 4.09, "bonds_to_the_rest_Å": {"Si–N": [1.7, 1.73]}, "bonds_within_the_group_Å": {"Si–Cl": [2.04, 2.06]}, "Bader_charges_e": {"the_kicked_Si": 2.98, "the_whole_group": 1.47, "mean_of_the_atoms_that_hold_it": {"N": -2.01}}, "the_slab's_gap_on_these_k_points_eV": 4.39}, "frozen_removal_energy": {"about": "The energy to take the kicked atoms far away with every atom frozen, theirs and the slab's, as single points on the r²SCAN structure. The slab and the free atoms are each neutral, and each the lowest that a few starting spins led to. The other methods start from r²SCAN's electronic states, and only rVV10 has long-range dispersion. Nothing relaxes, so it's more than a desorption energy.", "eV": {"r²SCAN": 8.35, "r²SCAN+rVV10": 8.83, "PBEsol": 8.46, "RPBE": 6.88, "HSE06": 8.19}, "the_methods": "agree that it costs energy", "spread_eV": 1.95, "spread_%_of_r²SCAN's": 23.3, "moments_in_r²SCAN_μB": {"free SiCl₂": 0, "the slab that is left": 2.0}}, "trials_in_r²SCAN": [{"kick_eV": 11.99, "outcome": "the Si turned back", "after_fs": 112, "steps_calculated": 107, "highest_rise_of_the_group's_centre_Å": 2.28, "gained_by_changes_of_spin_state_eV": 0.03, "drift_of_the_total_energy_%_of_the_kick": 0.9}, {"kick_eV": 14.99, "outcome": "the Si turned back", "kicked_atoms_that_tore_off_the_Si": ["Cl₂"], "others_that_flew_clear_and_were_taken_out": ["Cl₂, with 2.15 eV along the normal"], "after_fs": 159, "steps_calculated": 111, "highest_rise_of_the_group's_centre_Å": 2.53, "gained_by_changes_of_spin_state_eV": 0.15, "drift_of_the_total_energy_%_of_the_kick": 1.5}, {"kick_eV": 18.74, "outcome": "the Si turned back", "kicked_atoms_that_tore_off_the_Si": ["Cl₂"], "others_that_flew_clear_and_were_taken_out": ["Cl₂, with 3.7 eV along the normal"], "after_fs": 118, "steps_calculated": 83, "highest_rise_of_the_group's_centre_Å": 3.54, "gained_by_changes_of_spin_state_eV": 0.01, "drift_of_the_total_energy_%_of_the_kick": 0.8}, {"kick_eV": 23.05, "outcome": "the Si turned back", "kicked_atoms_that_tore_off_the_Si": ["Cl₂"], "others_that_flew_clear_and_were_taken_out": ["Cl₂, with 5.71 eV along the normal"], "after_fs": 121, "steps_calculated": 88, "highest_rise_of_the_group's_centre_Å": 4.43, "gained_by_changes_of_spin_state_eV": 0.03, "drift_of_the_total_energy_%_of_the_kick": 0.5}, {"kick_eV": 27.12, "outcome": "the Si turned back", "kicked_atoms_that_tore_off_the_Si": ["Cl₂"], "others_that_flew_clear_and_were_taken_out": ["Cl₂, with 8.64 eV along the normal"], "after_fs": 144, "steps_calculated": 101, "highest_rise_of_the_group's_centre_Å": 4.76, "gained_by_changes_of_spin_state_eV": 0.03, "drift_of_the_total_energy_%_of_the_kick": 0.9}, {"kick_eV": 28.07, "outcome": "SiCl leaves", "kicked_atoms_that_tore_off_the_Si": ["Cl₂"], "others_that_flew_clear_and_were_taken_out": ["Cl₂, with 8.12 eV along the normal"], "after_fs": 244, "steps_calculated": 171, "highest_rise_of_the_group's_centre_Å": 5.98, "kinetic_energy_along_the_normal_eV": 0.83, "binding_that_remains_eV": 0.05, "spare_eV": 0.66, "gained_by_changes_of_spin_state_eV": 0.01, "drift_of_the_total_energy_%_of_the_kick": 1.1}, {"kick_eV": 29.05, "outcome": "SiCl₂ leaves", "kicked_atoms_that_tore_off_the_Si": ["Cl"], "others_that_flew_clear_and_were_taken_out": ["Cl, with 5.34 eV along the normal"], "after_fs": 205, "steps_calculated": 145, "highest_rise_of_the_group's_centre_Å": 8.83, "kinetic_energy_along_the_normal_eV": 5.01, "binding_that_remains_eV": 0.23, "spare_eV": 4.69, "gained_by_changes_of_spin_state_eV": 0.02, "drift_of_the_total_energy_%_of_the_kick": 0.5}], "the_slowest_flight_that_left": {"about": "In r²SCAN, after the kick of 28.07 eV. The rise, the kinetic energy and the pull are along the normal, for the centre of mass of the kicked atoms with any ligands that hung on them, less any that have broken away. Their moment is that within the PAW spheres, which hold only part of it.", "columns": ["fs", "rise_Å", "kinetic_energy_eV", "the_cell's_potential_energy_eV", "pull_back_eV_per_Å", "moment_μB"], "rows": [[7.3, 0.53, 25.95, 1.91, 6.55, 0.0], [14.65, 1.04, 22.34, 4.62, 7.36, 0.0], [22.08, 1.51, 18.96, 7.05, 6.95, 0.0], [31.04, 2.03, 15.95, 9.43, 4.14, 0.32], [40.45, 2.54, 14.17, 11.07, 3.28, 0.54], [50.54, 3.05, 12.52, 12.48, 2.9, 0.62], [61.04, 3.55, 11.13, 13.16, 2.74, 0.79], [71.54, 4.03, 9.85, 13.92, 2.59, 0.8], [83.54, 4.54, 8.71, 14.7, 1.76, 0.76], [104.54, 5.05, 3.71, 15.31, -0.69, 0.32], [118.04, 5.52, 4.14, 14.17, -0.34, 0.36]], "hardest_pull_eV_per_Å": 7.37, "at_a_rise_of_Å": 0.95, "as_SiCl_comes_clear": {"angle_from_the_normal_deg": 17, "kinetic_energy_of_its_sideways_motion_eV": 0.08, "kinetic_energy_of_its_rotation_and_vibration_eV": 0.65, "kinetic_energy_of_the_slab_eV": 3.57, "largest_move_of_an_atom_of_the_slab_Å": 3.76}}, "tests_of_the_method": {"The frozen removal energy in r²SCAN on a shifted 2×2 mesh": {"eV": 8.35, "difference_eV": 0.0, "difference_%": 0.0}}, "structure": {"about": "In Å, with atoms counted from 0.", "cell": [[10.728, 0.0, 0.0], [0.593, 10.854, 0.0], [0.0, 0.0, 26.2]], "symbols": ["Si", "N", "Si", "N", "N", "N", "N", "Si", "N", "Si", "Si", "N", "N", "Si", "N", "Si", "N", "Si", "Si", "Si", "N", "N", "Si", "N", "N", "N", "H", "H", "H", "H", "H", "H", "H", "H", "H", "H", "H", "H", "H", "N", "Si", "Si", "N", "Si", "N", "N", "N", "Si", "Si", "Si", "Si", "Si", "N", "N", "Si", "N", "N", "Si", "Si", "Si", "Si", "Si", "N", "N", "N", "N", "N", "N", "N", "N", "N", "N", "H", "H", "H", "Cl", "H", "H", "H", "H", "H", "H", "H", "H", "H", "H", "H", "H", "H", "Cl", "N", "Si", "N", "Si", "N", "N", "Si", "N", "Si", "Si", "N", "N", "Si", "N", "N", "N", "N", "H", "N", "Cl", "Cl", "H", "H", "H", "H", "H", "Cl", "Cl", "Cl", "H", "Cl"], "positions": [[1.007, 4.578, 2.898], [3.734, 6.919, 3.282], [5.192, 1.868, 3.478], [8.811, 6.255, 3.483], [3.711, 2.662, 3.536], [5.474, 0.144, 3.553], [0.959, 6.191, 3.706], [7.428, 7.49, 3.714], [8.138, 0.096, 3.828], [2.231, 7.385, 3.867], [4.791, 5.75, 3.882], [10.335, 8.554, 4.019], [1.193, 3.546, 4.276], [10.277, 6.88, 4.401], [3.258, 10.443, 4.433], [10.619, 2.415, 4.501], [6.178, 6.616, 4.522], [6.696, 0.455, 4.708], [2.89, 3.427, 4.774], [9.291, 9.658, 4.783], [6.376, 2.136, 4.84], [7.897, 8.588, 4.904], [8.696, 4.95, 4.914], [9.094, 3.269, 4.985], [3.942, 4.813, 5.137], [2.371, 7.853, 5.543], [3.997, 7.335, 2.398], [3.483, 2.948, 2.589], [6.258, 10.457, 2.727], [11.187, 8.916, 3.608], [8.732, 0.884, 3.606], [2.967, 10.382, 3.474], [10.494, 4.26, 2.169], [2.188, 4.547, 2.0], [5.754, 2.33, 2.18], [6.981, 8.052, 2.418], [1.956, 8.568, 3.009], [5.228, 4.858, 2.786], [10.335, 1.802, 3.178], [0.412, 1.168, 5.441], [2.079, 0.788, 5.518], [3.306, 9.304, 5.743], [9.863, 5.914, 5.785], [7.574, 2.962, 5.786], [3.017, 2.164, 5.965], [9.865, 10.221, 6.454], [2.363, 10.405, 6.732], [3.986, 5.017, 6.853], [10.828, 0.103, 6.771], [1.933, 7.004, 7.173], [8.598, 11.168, 7.289], [10.088, 5.558, 7.429], [8.277, 2.029, 7.089], [0.738, 9.169, 9.394], [3.664, 2.232, 7.583], [10.685, 3.948, 7.798], [4.65, 3.619, 7.56], [10.47, 7.819, 9.258], [9.699, 2.517, 8.095], [7.8, 1.586, 10.115], [1.578, 4.123, 8.446], [1.41, 1.197, 9.24], [10.718, 1.091, 8.19], [8.678, 5.648, 8.384], [11.066, 6.928, 7.916], [8.974, 2.714, 9.625], [2.313, 2.532, 8.609], [10.65, 6.977, 10.874], [0.884, 1.458, 10.877], [1.548, 4.838, 9.997], [-3.63, 5.615, 13.185], [2.368, 5.289, 7.351], [5.192, 3.768, 8.411], [11.635, 0.598, 11.422], [-2.914, 4.957, 12.827], [6.164, 2.785, 10.472], [11.628, 6.926, 11.177], [-0.017, 1.907, 11.035], [12.543, 2.43, 12.109], [0.933, 4.404, 10.686], [0.313, 10.011, 9.775], [-3.648, 5.548, 14.2], [10.289, 6.013, 10.957], [11.862, 3.578, 13.091], [8.413, 4.819, 8.91], [-4.59, 5.4, 12.819], [10.079, 7.512, 11.591], [9.277, 3.38, 10.344], [-3.299, 6.585, 12.92], [-0.863, 4.246, 12.323], [7.279, 4.689, 5.929], [6.713, 8.973, 6.172], [4.935, 8.932, 6.296], [6.449, 6.192, 6.205], [7.226, 10.637, 6.345], [7.166, 7.557, 7.123], [4.652, 7.95, 7.733], [2.965, 7.954, 8.183], [4.736, 10.596, 9.314], [7.776, 7.065, 8.643], [5.308, 8.986, 8.982], [7.71, 0.279, 8.988], [2.436, 9.042, 9.436], [2.423, -0.208, 9.439], [12.739, 3.047, 12.941], [8.806, 8.236, 9.336], [4.53, 0.868, 8.115], [5.348, 0.638, 7.543], [5.011, 6.312, 7.186], [5.452, 10.841, 11.227], [6.44, 6.399, 10.08], [2.454, 5.01, 10.441], [5.556, 8.538, 9.862], [13.546, 3.725, 12.748], [8.559, 8.406, 10.338], [12.958, 2.482, 13.759], [2.988, 8.174, 11.24], [-2.265, 8.291, 12.549], [4.149, 5.06, 12.382], [7.627, -0.646, 9.41], [8.28, 0.767, 11.919]], "held_atoms": [0, 1, 2, 3, 4, 5, 6, 7, 8, 9, 10, 11, 12, 13, 14, 15, 16, 17, 18, 19, 20, 21, 22, 23, 24, 25, 26, 27, 28, 29, 30, 31, 32, 33, 34, 35, 36, 37, 38], "kicked_atoms": [59, 75, 120], "direction_of_the_kick": [0, 0, 1], "moves_of_over_0.2_Å_by_the_end_of_the_trial_at_28.07_eV": {"N 56": [0.21, 0.02, -0.1], "Si 59": [1.95, 1.4, 5.98], "N 65": [-0.31, 0.09, 0.06], "N 66": [0.07, 0.06, -0.2], "N 68": [0.13, 0.6, -0.19], "N 70": [-1.07, 1.81, 0.63], "H 72": [0.19, 0.07, -0.1], "H 73": [-0.61, 1.02, -0.16], "H 74": [-1.86, 2.58, 2.0], "Cl 75": [1.67, -0.37, 7.42], "H 76": [-0.09, -0.22, 0.16], "H 77": [0.8, 1.15, -0.42], "H 78": [0.18, -0.3, -0.23], "H 79": [1.69, 0.12, -0.21], "H 80": [0.04, 0.14, -0.35], "H 81": [-1.7, 2.52, -0.84], "H 82": [-0.21, 0.13, -0.14], "H 83": [1.55, -1.96, 0.34], "H 85": [-0.43, 1.06, 0.73], "H 87": [-1.36, -1.23, -0.49], "H 88": [-0.41, 1.12, 0.57], "Cl 89": [-0.17, 0.74, 2.9], "N 95": [-0.17, 0.12, 0.08], "Si 98": [0.08, 0.18, -0.08], "Si 99": [0.22, 0.16, 0.0], "N 101": [0.14, -0.29, -0.12], "N 104": [0.82, -0.95, -0.39], "N 106": [0.07, 0.04, -0.19], "H 107": [0.15, 0.11, -0.08], "Cl 109": [0.11, 0.67, -0.17], "Cl 110": [0.23, -0.17, -0.2], "H 111": [-0.82, 0.73, -0.35], "H 112": [0.42, 0.26, -0.1], "H 113": [0.42, -0.67, -0.02], "H 114": [-0.16, 1.47, -1.16], "H 115": [1.29, -0.92, -1.76], "Cl 117": [0.2, 0.45, 0.33], "Cl 118": [0.07, -0.25, 0.54], "H 119": [-0.41, 1.36, -0.16], "Cl 120": [0.61, 0.46, 7.23]}}, "notes_on_the_results": {"doubts": ["A kick of 14.99 eV already tears Cl₂ off the Si, which stays. So the kick that the Si needs doesn't show how strongly it's held."]}, "run_times": ["r²SCAN relaxation in VASP (121 atoms): 428 s on 32 vCPUs (Intel Xeon).", "single point in VASP (r²SCAN), 6 runs (117 to 121 atoms): 69 to 400 s each on 32 vCPUs (AMD EPYC, Intel Xeon).", "single points of a free atom or molecule in VASP, in several spin states (r²SCAN), 3 runs (2 to 3 atoms): 30 to 84 s each on 16 vCPUs (AMD EPYC).", "a leg of a r²SCAN trajectory in VASP, 17 runs (121 atoms): 1,350 to 4,942 s each on 32 vCPUs (AMD EPYC, Intel Xeon).", "single points in VASP (r²SCAN, r²SCAN+rVV10, PBEsol, RPBE), 2 runs (118 to 121 atoms): 133 to 222 s each on 32 vCPUs (AMD EPYC, Intel Xeon).", "single points of a free atom or molecule in VASP, in several spin states (r²SCAN, r²SCAN+rVV10, PBEsol, RPBE) (3 atoms): 78 s on 16 vCPUs (Intel Xeon).", "r²SCAN single point in VASP, with Bader's charges by critic2 (121 atoms): 75 s on 32 vCPUs (AMD EPYC).", "single points in VASP (r²SCAN, HSE06), 2 runs (118 to 121 atoms): 313 to 637 s each on 32 vCPUs (AMD EPYC, Intel Xeon).", "single points of a free atom or molecule in VASP, in several spin states (r²SCAN, HSE06) (3 atoms): 110 s on 16 vCPUs (AMD EPYC)."]}